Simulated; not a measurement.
{"series": "HfO2, in a cell of 32 formula units, as a (011) film", "what_changes": "the strain", "about": "These values are gathered from the members' own records, and the series may have further members that aren't given here. A pair of members is compared in the methods that have both. The methods disagree on it if two put it in opposite orders, each by more than any stated margin, and it's otherwise too close to tell if one is within that margin. Signs are counted likewise. A percentage is null where the mean size is within the margin. Agreement between methods doesn't show that they're right.", "quantities": [{"quantity": "the monoclinic (P2₁/c) phase's energy over that of the polar phase in the film's named orientation, in meV per formula unit"}, {"quantity": "the tetragonal (P4₂/nmc) phase's energy over that of the polar phase in the film's named orientation, in meV per formula unit"}, {"quantity": "the best-oriented polar phase's energy over that of the polar phase in the film's named orientation, in meV per formula unit"}, {"quantity": "the polar phase's gap, in eV", "methods_and_checks": ["DFT, from structures that the learned potential PET-MAD proposed. Each semilocal functional has its own relaxations, and any other method is a single point on those of r²SCAN+rVV10. A film is a bulk cell, strained from its own composition's stress-free polar phase. The gap counts a defect's level. The nearest checks against measurements follow. The HSE06 gap, against a film of Hf0.5Zr0.5O2: 6% too high on 1 value (mark 10%). This met our marks."], "agreement": {"margin": 0.03, "all methods": {"on_each_pair's_order": {"agree": 6, "disagree": 2, "too_close_to_tell": 13}}, "r²SCAN against r²SCAN+rVV10": {"on_each_pair's_order": {"agree": 6, "disagree": 0, "too_close_to_tell": 15}, "mean_difference": 0.0229, "mean_absolute_difference_as_percent_of_the_mean_size": 0.5}, "PBEsol against r²SCAN+rVV10": {"on_each_pair's_order": {"agree": 7, "disagree": 0, "too_close_to_tell": 14}, "mean_difference": -0.596, "mean_absolute_difference_as_percent_of_the_mean_size": 12.0}, "LDA against r²SCAN+rVV10": {"on_each_pair's_order": {"agree": 9, "disagree": 0, "too_close_to_tell": 12}, "mean_difference": -0.623, "mean_absolute_difference_as_percent_of_the_mean_size": 12.6}}}, {"quantity": "the barrier to uniform reversal by the tetragonal structure, in meV per formula unit"}, {"quantity": "the barrier to uniform reversal across the cation planes, in meV per formula unit"}, {"quantity": "the barrier on the lowest free path found, in meV per formula unit"}, {"quantity": "the polarisation that reverses by the tetragonal structure, in μC/cm²", "methods_and_checks": ["DFT, from structures that the learned potential PET-MAD proposed. Each semilocal functional has its own relaxations, and any other method is a single point on those of r²SCAN+rVV10. A film is a bulk cell, strained from its own composition's stress-free polar phase. The nearest checks against measurements follow, for r²SCAN+rVV10. The polarisation by the tetragonal route, against spontaneous ones inferred from Y-doped HfO2 films: 12% off on 3 values (mark 20%). This met our marks. That polarisation, against √3 times the remanent one of (111) HfO2 films with Ce, Y or Zr: 2.1 times as large on 5 values (mark 20%); the changes are 46% off; 2 of 2 go the right way. This missed our marks. A remanent value counts only the part of a film that is polar and switches."], "agreement": {"margin": 0.3, "all methods": {"on_each_pair's_order": {"agree": 21, "disagree": 0}}, "r²SCAN against r²SCAN+rVV10": {"on_each_pair's_order": {"agree": 21, "disagree": 0}, "mean_difference": -2.1, "mean_absolute_difference_as_percent_of_the_mean_size": 4.0}, "PBEsol against r²SCAN+rVV10": {"on_each_pair's_order": {"agree": 21, "disagree": 0}, "mean_difference": 0.5, "mean_absolute_difference_as_percent_of_the_mean_size": 0.9}, "LDA against r²SCAN+rVV10": {"on_each_pair's_order": {"agree": 21, "disagree": 0}, "mean_difference": 3.2, "mean_absolute_difference_as_percent_of_the_mean_size": 6.0}}}, {"quantity": "the polarisation that reverses across the cation planes, in μC/cm²", "methods_and_checks": ["DFT, from structures that the learned potential PET-MAD proposed. Each semilocal functional has its own relaxations, and any other method is a single point on those of r²SCAN+rVV10. A film is a bulk cell, strained from its own composition's stress-free polar phase. The nearest checks against measurements follow, for r²SCAN+rVV10. The polarisation by the tetragonal route, against spontaneous ones inferred from Y-doped HfO2 films: 12% off on 3 values (mark 20%). This met our marks. That polarisation, against √3 times the remanent one of (111) HfO2 films with Ce, Y or Zr: 2.1 times as large on 5 values (mark 20%); the changes are 46% off; 2 of 2 go the right way. This missed our marks. A remanent value counts only the part of a film that is polar and switches."], "agreement": {"margin": 0.3, "all methods": {"on_each_pair's_order": {"agree": 20, "disagree": 0, "too_close_to_tell": 1}}, "r²SCAN against r²SCAN+rVV10": {"on_each_pair's_order": {"agree": 21, "disagree": 0}, "mean_difference": 1.44, "mean_absolute_difference_as_percent_of_the_mean_size": 2.1}, "PBEsol against r²SCAN+rVV10": {"on_each_pair's_order": {"agree": 21, "disagree": 0}, "mean_difference": -0.414, "mean_absolute_difference_as_percent_of_the_mean_size": 0.6}, "LDA against r²SCAN+rVV10": {"on_each_pair's_order": {"agree": 20, "disagree": 0, "too_close_to_tell": 1}, "mean_difference": -1.03, "mean_absolute_difference_as_percent_of_the_mean_size": 1.6}}}]}